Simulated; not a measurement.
{"property": "structure and energy of a dislocation's core", "host": "CdTe", "host_structure": "zinc-blende", "dislocation": "90° Shockley partial", "burgers_vector": "1/6⟨112⟩, 2.68 Å long", "line": "⟨110⟩", "glide_plane": "{111}", "form": "Te core: glide set, unreconstructed; Cd core: a bonding that the learned potential proposed, split or spread over 8 Å", "series": "The 90° Shockley partial by host and by form, and the dislocations of CdTe.", "cell": "A periodic cell of 288 atoms, 9.3 Å long along the line, has two straight dislocations of opposite sign, joined by a ribbon of intrinsic stacking fault. Each lies 21 Å from the nearest other, and the cell was strained to cancel its mean stress, except along the line. The two cores are chemically unlike, and can carry opposite charges, which shifts each one's electrostatic potential.", "method": "Plane-wave PAW DFT, at 0 K, with no vibrations or spin–orbit coupling. Every run has a cutoff of 330 eV (the middle of its fade, and below the program's default for many elements), with the DFT code's larger frozen core for Cd and Te, and Gaussian smearing of 0.01 eV. r²SCAN relaxed the structures, at its own lattice. The values in HSE06 and a dielectric-dependent r²SCAN hybrid (13.3% exact exchange, which is 1/ε∞ in r²SCAN) are single points on those. Each supercell's energy follows the DFT code's search for lower electronic states, magnetic ones included. Forces are under 0.005 eV/Å on a 1×1×2 k-mesh that is shifted by a quarter step. The final energies and bands are on Γ-centred meshes, of 1×1×6 in r²SCAN, and 1×1×4 in HSE06 and the dielectric-dependent r²SCAN hybrid.", "search": "Classical potentials, fitted to other crystals of this sort or to this one, relaxed 708 starts from elasticity, some after heating. DFT relaxed 3 of their low or well-known forms. The learned potential PET-MAD then relaxed 320 random leaps from the lowest, and DFT relaxed 4 of its other forms. Only neutral, stoichiometric cells of this period were tried.", "definition": "Energies are for each Å of one dislocation, as the mean of the two. The excess is over the same atoms in the perfect crystal, and depends on this cell. The core's energy is that less the array's anisotropic elastic energy and the fault's, such that a lone dipole of width d along x has 2 E_core + 2 K ln(d/b) + γd. So it depends on the choice of b as the core's radius. The excess volume is the cell's over the crystal's for the same atoms, at the crystal's length along the line. Forms are compared by the core's energy, with r²SCAN's elastic and fault energies in every method.", "known_errors": "This kind of calculation missed its check against measurements. Only 4 of 11 HSE06 level depths were within a factor of 1.5 (median error 61%), and those of partials in CdTe, ZnSe and GaN, which charge each other in these cells, were 680–850% too deep. r²SCAN matched 9 of 11 imaged forms, no better than guessing, missing AlN's edge and GaN's mixed core. Two spacings in CdTe were 1% and 11% too wide. Energies and bond lengths are unchecked. For the lowest forms of 12 partials and Lomer dislocations, a cell with 1.8 times the atoms changed the core's energy by 0.005 eV/Å (2%) on average, and the array's HSE06 gap by 0.05 eV (5%). Split and metallic cores can change several times as much. In 19 random cases, twice as many leaps from another seed found a lower form twice, by up to 0.015 eV/Å (4%), and once missed the first search's, by 0.07 eV/Å (12%). In 58 tests of r²SCAN, PBEsol and RPBE on small cells, these settings gave forces within 0.5% of those at 600 eV with the default cores.", "doubts": ["Some of these results are doubtful; see the notes after them."], "excess_energy_eV_per_ang": {"r²SCAN": 0.341, "HSE06": 0.348, "dielectric-dependent r²SCAN hybrid": 0.355}, "agreement": "They span 0.014 eV/Å, or 4% of their mean size.", "in_r²SCAN": {"core_energy_eV_per_ang": 0.179, "elastic_energy_eV_per_ang": 0.155, "prefactor_K_eV_per_ang": 0.078, "fault_energy_mJ_per_m2": 9, "excess_volume_ang3_per_ang": 1.1, "crystal": {"lattice_ang": {"a": 6.558}, "stiffness_GPa": {"C11": 52, "C12": 35, "C44": 20}}}, "forms": {"energy_over_r²SCAN's_lowest_form_eV_per_ang": {"Te core: glide set, unreconstructed; Cd core: a bonding that the learned potential proposed, split or spread over 8 Å": {"r²SCAN": 0.0, "HSE06": 0.0, "dielectric-dependent r²SCAN hybrid": 0.0}, "Te core: glide set, unreconstructed; Cd core: another bonding, which relaxed from the start 'glide set, with the single-period reconstruction'": {"r²SCAN": 0.0, "HSE06": 0.014, "dielectric-dependent r²SCAN hybrid": 0.007}, "Te core: glide set, unreconstructed; Cd core: another bonding, which relaxed from the start 'glide set, with the double-period reconstruction', split or spread over 7 Å": {"r²SCAN": 0.003, "HSE06": 0.015, "dielectric-dependent r²SCAN hybrid": 0.009}, "glide set, unreconstructed": {"r²SCAN": 0.004, "HSE06": 0.005, "dielectric-dependent r²SCAN hybrid": 0.005}}, "agreement": "No method puts another form more than 0.005 eV/Å below r²SCAN's lowest.", "caution": "Some of these results are doubtful; see the notes after them.", "notes_on_the_results": {"caution": ["The forms' two cores ended from 21 to 27 Å apart along x. The elastic term makes up for that only roughly: one 60° core of Si differed by 0.06 eV/Å (18%) between 17 and 21 Å."]}}, "Kohn_Sham_levels": {"about": "In eV above the perfect crystal's valence edge, as the potential at the atoms farthest from the cores places it, and at the mesh's k-points. They include the shifts from the array's strain and its fault. Where has_gap is false, bands overlap or are partly filled. bands has up to four filled and four empty ones that reach into the gap (in a magnetic cell each is one spin's), each as its lowest and highest level, its filling, and at its end nearest mid-gap its shares within 2.3 bonds of the Te core and the Cd core (where an even spread gives 0.11).", "r²SCAN": {"crystal's_gap": 1.17, "highest_filled_level": 1.05, "lowest_empty_level": 1.05, "has_gap": false}, "HSE06": {"crystal's_gap": 1.52, "highest_filled_level": 1.12, "lowest_empty_level": 1.36, "has_gap": true, "bands": [[0.34, 0.37, 1.0, 0.84, 0.0], [0.34, 0.48, 1.0, 0.79, 0.0], [0.65, 0.99, 1.0, 0.97, 0.0], [0.97, 1.12, 1.0, 0.93, 0.0], [1.36, 2.25, 0.0, 0.05, 0.37]]}, "dielectric-dependent r²SCAN hybrid": {"crystal's_gap": 1.82, "highest_filled_level": 1.14, "lowest_empty_level": 1.64, "has_gap": true}}, "structure_in_r²SCAN": {"about": "z is along the line, and y normal to {111}. The atoms nearest to a core are given as element, x, y and z in Å from its middle, and Löwdin charge in e (less the cell's mean). Atoms count as bonded within 1.2 times the crystal's bond, and like ones that share no unlike neighbour within 1.22 times their covalent radii's sum and 1.4 bonds (1.5 if both lack a neighbour). A core is named after the element of most of its oddly bonded atoms.", "cell_ang": [[22.49, -22.81, 0.0], [25.6, 22.81, 0.0], [0.0, 0.0, 9.27]], "Te core": {"period_ang": 4.64, "in_9.27_ang_of_line": {"rings_of_3_4_5_or_7_atoms": {}, "atoms_without_their_four_usual_neighbours": {"Te bonded to 3 Cd": 4}}, "shortest_and_longest_bonds_ang": {"Cd–Te": [2.75, 3.0]}, "least_and_greatest_bond_angle_deg": [99, 123], "least_and_greatest_Voronoi_volume_percent_over_the_crystal's": [-3.4, 3.8], "electron's_potential_energy_around_it_over_the_far_atoms'_eV": 0.38, "atoms": ["Te -1.01 -0.26 6.96 -1.00", "Te -1.01 -0.26 2.32 -1.00", "Te 2.07 -0.19 4.63 -1.01", "Te 2.07 -0.19 9.27 -1.01", "Cd -2.26 0.54 4.64 1.06", "Cd -2.27 0.54 9.27 1.06", "Cd -1.46 -2.97 6.95 1.08", "Cd -1.46 -2.97 2.32 1.08", "Cd 3.37 0.55 2.32 1.06", "Cd 3.37 0.55 6.95 1.06", "Te -1.51 3.45 9.27 -1.06", "Cd 2.37 -2.93 4.63 1.08", "Cd 2.37 -2.93 9.27 1.08", "Te -1.51 3.45 4.64 -1.06", "Te -0.24 -4.07 4.63 -1.10", "Te -0.25 -4.08 9.27 -1.10", "Cd 1.28 4.22 9.27 1.07", "Cd 1.28 4.22 4.63 1.07", "Te 2.76 3.46 2.32 -1.07", "Te 2.76 3.46 6.95 -1.07", "Te -5.06 -0.23 4.64 -1.07", "Te -5.06 -0.23 9.27 -1.07", "Cd -2.77 4.44 2.32 1.07", "Cd -2.77 4.44 6.95 1.07"]}, "Cd core": {"period_ang": 9.27, "in_9.27_ang_of_line": {"rings_of_3_4_5_or_7_atoms": {}, "atoms_without_their_four_usual_neighbours": {"Cd bonded to 3 Te": 4}}, "shortest_and_longest_bonds_ang": {"Cd–Te": [2.73, 3.0]}, "least_and_greatest_bond_angle_deg": [90, 124], "least_and_greatest_Voronoi_volume_percent_over_the_crystal's": [-3.7, 15.0], "electron's_potential_energy_around_it_over_the_far_atoms'_eV": -0.42, "atoms": ["Cd -0.25 0.32 6.95 1.02", "Cd -0.25 0.32 2.32 1.02", "Te 0.33 -1.07 9.27 -1.06", "Te -0.89 -1.07 4.63 -1.07", "Te -0.20 3.05 6.93 -1.08", "Te -0.20 3.05 2.34 -1.08", "Cd 3.08 0.03 9.27 1.07", "Cd -3.61 0.03 4.63 1.07", "Cd 3.81 0.27 4.63 1.02", "Cd -0.28 -4.01 9.27 1.07", "Cd -0.47 -4.03 4.63 1.07", "Cd -1.48 3.98 9.27 1.09", "Cd -4.31 0.20 9.27 1.03", "Cd -1.57 4.02 4.63 1.09", "Te 4.31 -1.07 6.98 -1.08", "Te 4.31 -1.07 2.28 -1.08", "Te 3.67 2.80 9.27 -1.08", "Cd 2.50 3.97 2.25 1.09", "Cd 2.50 3.97 7.02 1.09", "Te 3.69 3.01 4.63 -1.09", "Te 1.07 -4.77 6.90 -1.07", "Te 1.07 -4.77 2.36 -1.07", "Te -4.08 2.81 4.63 -1.08", "Te -4.88 -1.09 6.90 -1.08", "Te -4.88 -1.09 2.36 -1.08", "Te -4.10 2.95 9.27 -1.09"]}}, "notes_on_the_results": {"doubts": ["In r²SCAN this cell has little or no gap, so its energy and structure may depend on the few k-points along the line, and a hybrid's gap or moments there can be false.", "A core is split or spread over 8 Å, so its parts lie nearer to the other dislocation than its middle does, and its energy depends on this cell more than a compact one's.", "In HSE06 the lowest form's Te core, which has taken electrons from the Cd core, narrows the gap by 1.1 eV, about 840% more than the 0.119 eV from luminescence (Hildebrandt et al., 1997)."]}, "run_times": ["r²SCAN relaxations of a clean dipole's atoms and cell, in the DFT code, 2 runs (288 atoms): 57 to 58 s each on one H200.", "r²SCAN single point of a clean dipole, with a search for lower electronic states, in the DFT code (288 atoms): 88 s on one H200.", "HSE06 single point of a clean dipole, with a search for lower electronic states, in the DFT code (288 atoms): 68 s on one H200.", "dielectric-dependent r²SCAN hybrid single point of a clean dipole, with a search for lower electronic states, in the DFT code (288 atoms): 92 s on one H200.", "r²SCAN relaxations of the stacking fault alone, in the DFT code (12 atoms): 113 s on 8 vCPUs (AMD EPYC).", "a search for other forms of the cores, with the learned potential PET-MAD, 2 runs (288 atoms): 335 to 537 s each on 16 vCPUs (AMD EPYC, Intel Xeon).", "r²SCAN single point of the perfect supercell, with a search for lower electronic states, in the DFT code (288 atoms): 30 s on one H200.", "HSE06 single point of the perfect supercell, with a search for lower electronic states, in the DFT code (288 atoms): 41 s on one H200.", "dielectric-dependent r²SCAN hybrid single point of the perfect supercell, with a search for lower electronic states, in the DFT code (288 atoms): 60 s on one H200.", "r²SCAN relaxations of a clean dipole's atoms and cell, in the DFT code, 2 runs (288 atoms): 74 to 76 s each on one H100."]}